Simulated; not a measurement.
{"formula": "CsNa2Be6(BO3)5", "space_group": "C2", "property": "relaxed structure and formation energy", "method": {"name": "r²SCAN", "program": "dft", "known_error": "On oxides and halides in our tests, it missed measured formation enthalpies by 0.07 eV per atom and volumes by 1% on average. Its competing phases and elements may have used any of our builds. Put on one zero, their energies agreed within 0.13 meV per atom in nine of ten, but about one magnetic run in fifty ended in another state."}, "notes": ["A learned potential took the relaxation's first steps, and DFT finished it. No distortion of lower symmetry was looked for, except any that an order of spins or orbitals brings, so the crystal may be unstable against one.", "The hull is built from a list of measured and predicted phases of these elements, in the same method. Most of those were relaxed by a learned potential and then loosely by DFT, which in a few left the potential's cell as it was.", "A label such as Be1 counts that element's sites, in the structure's order.", "Our list of phases has no other structure of this formula, so none was compared.", "The gap in r²SCAN is typically 20 to 30% too narrow, by our tests."], "values": {"formation_energy_eV_per_atom": -2.709, "energy_above_hull_meV_per_atom": 7, "cohesive_energy_eV_per_atom": 6.13, "band_gap_eV": 5.01, "gap_is_direct": true, "least_direct_gap_eV": 5.01, "density_g_per_cm3": 2.7, "volume_Å3_per_atom": 11.16, "magnetic_order": "none", "dimensions_of_bonding": 3, "is_polar": true, "nearest_neighbours_Å": {"B–O": 1.36, "Be–O": 1.53, "Na–O": 2.36, "Cs–O": 3.21}, "neighbours": {"Cs": "10 O at 3.21 to 3.85 Å [2 more O at 3.99 Å]", "Na": "7 O at 2.36 to 2.67 Å", "Be1, Be2 and Be3": "4 O at 1.53 to 1.67 Å [BeO₄ tetrahedron, angles 104 to 122°]", "B1, B2 and B3": "3 O at 1.36 to 1.42 Å", "O1": "1 B at 1.37 Å, 2 Be at 1.67 Å and 2 Na at 2.67 Å", "O2": "1 B at 1.37 Å, 2 Be at 1.62 and 1.66 Å and 1 Na at 2.54 Å", "O3": "1 B at 1.36 Å, 1 Be at 1.53 Å and 1 Na at 2.36 Å", "O4": "1 B at 1.38 Å, 2 Be at 1.65 Å, 1 Na at 2.62 Å and 1 Cs at 3.85 Å", "O5": "1 B at 1.36 Å, 1 Be at 1.57 Å and 2 Cs at 3.21 and 3.27 Å", "O6 and O7": "1 B at 1.37 Å, 2 Be at 1.62 to 1.66 Å and 1 Cs at 3.34 to 3.45 Å", "O8": "1 B at 1.42 Å, 1 Be at 1.61 Å and 3 Na (1 at 2.45 and 2 at 2.50 Å)"}, "shortest_distances_of_other_pairs_Å": {"Be–Be": 2.56, "Na–Be": 2.82, "Na–B": 2.83, "Na–Na": 3.09, "Cs–B": 3.8, "Cs–Be": 3.85}, "lowest_mixture_of_other_formulas": [{"formula": "CsBe4(BO3)3", "space_group": "Pnma", "share_of_atoms": 0.586, "formation_energy_eV_per_atom": -2.778, "structure_is_from": "the Materials Project"}, {"formula": "Na2BeB2O5", "space_group": "C2/c", "share_of_atoms": 0.345, "formation_energy_eV_per_atom": -2.558, "structure_is_from": "the Materials Project"}, {"formula": "BeO", "space_group": "P6_3mc", "share_of_atoms": 0.069, "formation_energy_eV_per_atom": -2.978, "structure_is_from": "the Materials Project"}], "energy_above_that_mixture_meV_per_atom": 7}, "measured": ["Measured at an unlisted temperature: a = 13.885 Å, b = 4.433 Å, c = 10.874 Å and β = 103.14° (Wang and Ye, Journal of the American Chemical Society, 2011; COD 4106477). The relaxed volume is 0.7% smaller. In the measured cell, the relaxed fractional coordinates put every atom within 0.03 Å of its measured place.", "Measured: volume 11.24 Å³/atom (293 K, diffraction)."], "structure": {"cell": {"a": 13.872, "b": 4.418, "c": 10.848, "beta": 103.19}, "sites": [["Cs", "2a", 0, 0.0036, 0], ["Na", "4c", 0.1859, 0.4817, 0.5412], ["Be", "4c", 0.0125, 0.4754, 0.6346], ["Be", "4c", 0.1423, 0.975, 0.7017], ["Be", "4c", 0.2426, 0.4783, 0.0777], ["B", "2b", 0, 0.9692, 0.5], ["B", "4c", 0.1619, 0.4763, 0.8357], ["B", "4c", 0.1661, 0.4908, 0.2758], ["O", "2b", 0, 0.2784, 0.5], ["O", "4c", 0.0538, 0.8116, 0.6011], ["O", "4c", 0.0886, 0.4959, 0.3325], ["O", "4c", 0.1096, 0.3217, 0.7313], ["O", "4c", 0.1553, 0.4941, 0.1478], ["O", "4c", 0.1636, 0.7857, 0.8346], ["O", "4c", 0.2116, 0.3196, 0.9394], ["O", "4c", 0.2386, 0.9826, 0.6422]], "relaxed_in": "r²SCAN", "before_relaxation": {"source": "a measured one from the Crystallography Open Database", "space_group": "C2", "cell": {"a": 13.885, "b": 4.433, "c": 10.874, "beta": 103.14}, "sites": [["Cs", "2a", 0, 0, 0], ["Na", "4c", 0.1873, 0.4819, 0.5417], ["Be", "4c", 0.0117, 0.4731, 0.6351], ["Be", "4c", 0.142, 0.9781, 0.7023], ["Be", "4c", 0.2426, 0.4801, 0.0777], ["B", "2b", 0, 0.9681, 0.5], ["B", "4c", 0.1615, 0.4821, 0.836], ["B", "4c", 0.1658, 0.4931, 0.2749], ["O", "2b", 0, 0.2774, 0.5], ["O", "4c", 0.0531, 0.8113, 0.6012], ["O", "4c", 0.0889, 0.4931, 0.3325], ["O", "4c", 0.109, 0.322, 0.7319], ["O", "4c", 0.1549, 0.4941, 0.1475], ["O", "4c", 0.1634, 0.784, 0.8352], ["O", "4c", 0.2114, 0.3188, 0.9393], ["O", "4c", 0.2387, 0.9838, 0.6433]]}}, "notes_on_the_results": {"notes": ["Through its 7 O, Na shares a face with 1 Be, edges with 2 Na, 3 Be and 1 B, and corners with 3 Na, 1 Be and 5 B. Through its 4 O, Be1 shares a face with 1 Na, an edge with 1 Na, and corners with 3 Be (Be–O–Be 117 to 120°) and 4 B. Through its 4 O, Be2 shares edges with 2 Na, and corners with 1 Na, 3 Be (Be–O–Be 102 to 120°) and 4 B. Through its 4 O, Be3 shares corners with 3 Be (Be–O–Be 102 to 118°) and 4 B. Through its 3 O, B1 shares corners with 4 Na and 6 Be. Through its 3 O, B2 shares corners with 1 Na and 6 Be. Through its 3 O, B3 shares an edge with 1 Na, and corners with 2 Na and 3 Be. That count leaves out Cs.", "The formation energy is relative to bcc Cs, bcc Na, hcp Be, α-rhombohedral B and O₂ molecules.", "The relaxed crystal is itself among the listed phases, one from the Materials Project, and the Materials Project or the COD lists a sample in its space group.", "No moments survive from a start with parallel spins.", "The band gap is direct, at Γ."]}, "run_times": {"relaxation_and_ground_state": ["The learned potential PET-MAD, first guess at the structure, which DFT may not use (29 atoms): 12 s on 4 vCPUs (AMD EPYC).", "r²SCAN single point, 2 runs (29 atoms): 12 s (30 k-points, spin-polarised) and 17 s (144 k-points) on 16 vCPUs (AMD EPYC).", "r²SCAN relaxation (29 atoms, 30 k-points, 5 steps): 11 s on 16 vCPUs (AMD EPYC).", "r²SCAN single point with band energies (29 atoms, 30 k-points, bands at 77 k-points): 20 s on 16 vCPUs (AMD EPYC).", "r²SCAN single point with band energies (29 atoms, 30 k-points, bands at 5 k-points): 23 s on 4 vCPUs (AMD EPYC).", "Together these used 18 vCPU-minutes."]}}